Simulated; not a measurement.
{"step": "CHC* → CH* + C*", "covered_by": "Al*, 16 in the cell, or 13.8 a nm²", "face": "Al₃Sc(111)", "about": "Part of a network of reactions for the thermal atomic layer deposition of Al3Sc on itself. The slab was cut from the crystal at rev-vdW-DF2's lattice (a = 4.094 Å), and is 7.3 Å thick, with its lowest 50% of atoms held and Al and Sc outermost. In rev-vdW-DF2 it had the lowest surface energy of 9 endings of 5 low-index faces that aren't polar, each in its smallest cell, at chemical potentials midway between those of the film's equilibria with its two neighbouring solids. In rev-vdW-DF2's tests of this slab with Cl, CO and an adatom, a finer k-mesh than the energies' moved an energy of adsorption by up to 0.03 eV (2.3%), a wider cell (where the site was the same) by 0.04 eV (2.8%), and more held layers by 0.11 eV (7.6%), where the percentages are of those energies' mean size.", "method": "Plane-wave PAW DFT in our DFT code. rev-vdW-DF2 made the structures and vibrations, from starts that learned potentials proposed, and r²SCAN+rVV10, optB88-vdW and RPBE are single points on those structures. optB88-vdW is close kin to rev-vdW-DF2, so their agreement shows little. RPBE has no dispersion, so it binds large fragments too weakly, to the slab and to each other. A star marks what is adsorbed. Energies are electronic, with no zero-point energy unless they say so. PET-MAD ran with D3 dispersion. The slab is Al48Sc16, with its lowest 32 atoms held, in a cell of 1.16 nm² by 25 Å, with a dipole correction. Its k-mesh is 2×2 shifted for structures and 3×3 shifted for energies, which are extrapolated from a Gaussian smearing of 0.2 eV. Each energy had a search for lower electronic states. rev-vdW-DF2's also tested for a magnet, and the other methods have spin only where it found one. In a bond or a structure the slab's atoms are marked (s) and the layer's (l), and z is from the slab's highest atom under the layer alone. Atoms count as bonded within 1.22 times the sum of their covalent radii plus 0.1 Å, and hollows of different stacking aren't told apart. Wavenumbers are with the slab held still, so by the reduced mass the stretch of a bond to one of its atoms is too low, by up to about half where that atom is much the lighter. The layer is held still too, so the stretch of a heavy atom's bond to one of its light atoms can be several times too low. The layer serves as the surface. Its atoms stay near their places in the lowest arrangement found in which all touch the slab, and none of the slab's moves by over about 1.8 Å. Each energy is taken against that layer alone. Whatever the equation names is added to the whole layer. Whether such a layer would form, or last at a process's temperature, isn't tested here. Each reactant and product is at its lowest found, in a cell of its own with the whole layer.", "the_layer_alone_in_rev-vdW-DF2": {"copies_by_their_bonds": {"Al to 2 Al and 1 Sc": 12, "Al to 3 Al": 4}, "contacts_of_bonding_length_between_copies": {"Al–Al": 48}}, "search": "The learned potential PET-MAD began 18 scans and 40 guesses with the bonds half made, and refined the lowest. DFT tried 3 of its lowest paths, and a lower one may exist. Moves between sites are taken to be faster than the step.", "known_errors": ["Against 15 barriers of small molecules on Ru, Rh, Ir and NiAl, derived from measurements (three are those of functionals that match molecular beams, one of them RPBE), the mean absolute error was 0.41 eV (46% of the mean size) in rev-vdW-DF2, 0.50 (55%) in r²SCAN+rVV10, 0.35 (39%) in optB88-vdW and 0.16 (18%) in RPBE. On average rev-vdW-DF2 put the 7 from the gas 0.56 eV (77%) too low, the 5 splittings on the surface 0.29 eV (31%) too low and the 3 recombinations 0.28 eV (22%) too high. In rev-vdW-DF2, 29 differences between them of over 0.2 eV (0.87 on average) were 58% off, and 86% had the right sign. So rev-vdW-DF2 missed our pass mark (0.2 eV and 25%, with differences under 50% off and 85% right in sign). RPBE met it. Trends between faces are barely tested. No measured case had a halogen, a precursor or a large ligand, or was on Mo or a silicide.", "That check is of clean faces. Among spectators only two values were checked, water's binding among O on Ru and CO's barrier to burning among O on Rh (with 0.44 of a layer, against the measured 0.5), and the mean absolute error was 0.18 eV (20% of the mean size) in rev-vdW-DF2, 0.33 (37%) in r²SCAN+rVV10, 0.18 (21%) in optB88-vdW and 0.27 (30%) in RPBE. These are too few for a pass.", "A lower arrangement may exist. A fragment that is no step's reactant has seldom had such a start.", "Of 161 random states and tops on covered faces, a search twice as long from another seed found one lower by over 0.1 eV for 29 (18%), by 1.12 eV at most, and only a higher one for 25. It found one for 1 of the 2 that had none.", "In 14 random cases with no spin in the narrower cells, VASP's r²SCAN+rVV10 gave the saddles' heights over their two ends within 0.008 eV of this program's on average (1.0% of their mean size), and 0.04 eV at worst."], "outcome": "The top is a saddle that was converged on DFT's forces, with a negative curvature along its mode. DFT relaxations from its two sides gave the structures before and after it. Those could stop at 0.05 eV/Å, so either may be a shelf and no true minimum.", "top_above_the_reactants_eV": {"covered": {"rev-vdW-DF2": 0.92, "r²SCAN+rVV10": 0.98, "optB88-vdW": 0.91, "RPBE": 1.0, "range": "0.09 eV, 9% of their mean size (0.07 eV without RPBE)"}, "clean": {"rev-vdW-DF2": 1.13, "r²SCAN+rVV10": 1.29, "optB88-vdW": 1.06, "RPBE": 1.23}}, "top_above_the_products_eV": {"covered": {"rev-vdW-DF2": 1.83, "r²SCAN+rVV10": 2.08, "optB88-vdW": 1.93, "RPBE": 1.75, "range": "0.33 eV, 17% of their mean size (0.25 eV without RPBE)"}, "clean": {"rev-vdW-DF2": 1.47, "r²SCAN+rVV10": 1.61, "optB88-vdW": 1.47, "RPBE": 1.37}}, "reaction_energy_eV": {"covered": {"rev-vdW-DF2": -0.91, "r²SCAN+rVV10": -1.1, "optB88-vdW": -1.03, "RPBE": -0.76, "range": "0.34 eV, 36% of their mean size (0.19 eV without RPBE)", "signs": "agree"}, "clean": {"rev-vdW-DF2": -0.34, "r²SCAN+rVV10": -0.32, "optB88-vdW": -0.41, "RPBE": -0.14}}, "rise_of_the_top_from_the_clean_face_eV": {"rev-vdW-DF2": -0.29, "r²SCAN+rVV10": -0.35, "optB88-vdW": -0.25, "RPBE": -0.24, "range": "0.11 eV, 39% of their mean size (0.10 eV without RPBE)", "signs": "agree"}, "rates": {"about": "By transition-state theory, at kT/h over the highest in free energy of the top and the two sides, with no tunnelling, diffusion or count of equivalent paths. Where two fragments meet, a constant is per site, and is to be multiplied by both coverages. The adsorbate's atoms vibrate harmonically on a rigid slab, with imaginary modes and those under 50 cm⁻¹ raised to that, which understates the entropy of what is loosely bound. They leave out the layer's own vibrations and the entropy of its arrangements.", "°C": [200, 300, 400], "forward": {"rev-vdW-DF2_zero_point_change_to_the_top_eV": -0.08, "rev-vdW-DF2_prefactor_over_the_top_at_300_°C_per_s": "1.1e+13", "log10_rate_constant_per_s": {"rev-vdW-DF2": [4.1, 5.7, 6.9], "r²SCAN+rVV10": [3.4, 5.2, 6.4], "optB88-vdW": [4.2, 5.8, 7.0], "RPBE": [3.3, 5.0, 6.3], "range": [0.9, 0.8, 0.7], "range_without_RPBE": [0.8, 0.6, 0.6]}}, "backward": {"rev-vdW-DF2_zero_point_change_to_the_top_eV": -0.04, "rev-vdW-DF2_prefactor_over_the_top_at_300_°C_per_s": "9.1e+12", "log10_rate_constant_per_s": {"rev-vdW-DF2": [-6.1, -2.7, -0.4], "r²SCAN+rVV10": [-8.8, -5.0, -2.3], "optB88-vdW": [-7.2, -3.7, -1.1], "RPBE": [-5.3, -2.1, 0.2], "range": [3.5, 2.9, 2.5], "range_without_RPBE": [2.7, 2.3, 1.9]}}}, "in_rev-vdW-DF2": {"apart": {"CHC*": "C to 3 Al and 1 Sc; C to 3 Al", "CH*": "C to 3 Al and 1 Sc", "C*": "C to 3 Al and 1 Sc"}, "along_the_path": {"before": {"eV_against_the_top_on_the_structures_mesh": -0.2, "parting_C1–C2_Å": 1.64, "bonded": "C to 5 Al and 1 Sc; C to 3 Al"}, "top": {"eV_against_the_top_on_the_structures_mesh": 0.0, "parting_C1–C2_Å": 2.05, "bonded": "C to 5 Al and 1 Sc; C to 3 Al"}, "after": {"eV_against_the_top_on_the_structures_mesh": -1.6, "parting_C1–C2_Å": 2.91, "bonded": "C to 5 Al and 1 Sc; C to 3 Al"}}, "at_the_top": {"bonds_to_the_slab_Å": {"C1–Al(l)": [2.02, 2.08, 2.17], "C1–Al(s)": [2.13, 2.33], "C1–Sc(s)": [2.45], "C2–Al(l)": [2.02, 2.04, 2.06]}, "own_bonds_Å": {"C2–H3": 1.11}, "bader_charge_e": -4.08, "bader_charges_e": {"C1": -2.46, "C2": -1.66, "H3": 0.04}, "work_function_eV": {"the_layer_alone": 4.29, "with_it": 4.16}, "wavenumbers_cm-1": "372i 289 419 429 446 508 642 785 2872", "structure_Å": "C1 0.00 0.00 1.53; C2 0.17 -1.32 3.08; H3 0.17 -0.85 4.09; Sc(s) 1.54 1.01 -0.09; Al(s) -1.40 1.04 -0.03; Al(s) 0.06 -1.45 -0.04; Al(l) 0.07 1.94 2.30; Al(l) 1.92 -0.62 2.32; Al(l) -1.68 -0.66 2.45; Al(l) 0.19 -3.22 2.41"}}, "doubts": ["Some of these results are doubtful; see the notes after them."], "notes_on_the_results": {"doubts": ["C* on the clean face has an atom of C sunk below the slab's outer ones, and lies 0.60 eV in rev-vdW-DF2 under its lowest pose without that. Sites under a face weren't sought, so another face's or fragment's may have been missed."]}, "run_times": ["a search for a fragment's layers with the learned potential PET-MAD (84 atoms): 1,716 s on 16 vCPUs (AMD EPYC).", "anneals by molecular dynamics, and relaxations with a learned potential, and not DFT (80 atoms): 52 s on one shared H100.", "relaxations with a learned potential, and not DFT (80 atoms): 1 s on one shared H100.", "rev-vdW-DF2 relaxation of a slab in our DFT code, 4 runs (80 atoms): 39 to 80 s each on 16 vCPUs (AMD EPYC, Intel Xeon).", "rev-vdW-DF2 single point on a slab in our DFT code, with a search for lower electronic states, 3 runs (80 to 83 atoms): 14 to 544 s each on 16 vCPUs (AMD EPYC, Intel Xeon).", "a search for a fragment's poses with the learned potential PET-MAD (83 atoms): 222 s on 16 vCPUs (AMD EPYC).", "a search for a step's saddles with the learned potential PET-MAD (83 atoms): 939 s on 16 vCPUs (AMD EPYC).", "rev-vdW-DF2 search for a saddle and its ends in our DFT code, with the learned potential PET-MAD choosing the steps (83 atoms): 501 s on 16 vCPUs (AMD EPYC).", "r²SCAN+rVV10 single point on a slab in our DFT code, with a search for lower electronic states, 2 runs (80 to 83 atoms): 101 to 181 s each on 16 vCPUs (AMD EPYC, Intel Xeon).", "optB88-vdW single point on a slab in our DFT code, with a search for lower electronic states, 2 runs (80 to 83 atoms): 38 to 50 s each on 16 vCPUs (AMD EPYC, Intel Xeon).", "RPBE single point on a slab in our DFT code, with a search for lower electronic states, 2 runs (80 to 83 atoms): 28 to 70 s each on 16 vCPUs (AMD EPYC, Intel Xeon).", "rev-vdW-DF2 force constants of an adsorbate by finite differences in our DFT code (83 atoms): 156 s on 16 vCPUs (AMD EPYC)."]}